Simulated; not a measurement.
{"formula": "CdTe", "space_group": "F-43m", "property": "a dopant's or impurity's charge states, levels and formation energy", "of": {"defect": "interstitial O"}, "series": ["Guests between the atoms in CdTe (F-43m)", "O between the atoms in different crystals"], "results": {"r²SCAN+rVV10": {"method": {"name": "r²SCAN+rVV10 supercell at one k-point, searched from several starting structures in PBEsol, corrected for its size, and set against HSE06's band edges, with the energies of the states that are stable or nearly so from a larger supercell of 128 atoms at four k-points", "program": "VASP 6.6.1 for the supercells and the alignment of the band edges, and our DFT code for the host's permittivities, gap in HSE06 and competing phases, with our own scripts for the search, the relaxations and the size correction", "known_error": "As it's run here, against 10 measured levels of interstitials (all in Si or Ge), this method was 0.08 eV off on average, or 7% of the gap (18% at worst), where guessing mid-gap is 27% off. Any that it didn't find in the gap (2) count as at its edge. That passed our mark. The tests of the method as it's run here weren't blind: the calculation, and our rules for which values count, were refined after results on those cases had been seen, though nothing was fitted to them. Formation energies were checked only for 8 interstitial 3d metals in Si, and were 0.43 eV (16%) from measured ones on average, and mostly too low.", "formation_energies": "They are VASP's, all raised by 0.07 eV, which is our DFT code's difference from it on single points at a charge of 0, each with its own elements. That is because VASP's PAW files here are lighter."}, "values": {"host_band_gap_in_HSE06_eV": 1.57, "stable_charges": [0, -2], "further_charges_may_be_stable": true, "transition_levels": [{"charges": "0/-2", "above_valence_band_eV": 1.18, "below_conduction_band_eV": 0.39}], "formation_energy_with_fermi_level_at_valence_band_top_eV": {"0": 1.71, "-2": 4.08}, "formation_energy_with_fermi_level_in_mid_gap_eV": 1.71, "growth_for_these_energies": {"favours_the_defect": "most", "chemical_potentials_from_elements_at_0_K_eV": {"O": -1.81}, "in_equilibrium_with": ["solid CdTeO₃ from the Materials Project"]}}, "bader_charges": {"method": "Bader's partition of r²SCAN+rVV10's density in our DFT code, on VASP's structures and spins, in units of e. They are usually much smaller than formal charges.", "by_the_cell's_charge": {"0": {"guest": -1.15, "nearest_neighbours": [{"element": "Cd", "count": 1, "mean_charge": 0.77, "in_the_perfect_crystal": 0.61}, {"element": "Te", "count": 1, "mean_charge": 0.28, "in_the_perfect_crystal": -0.61}]}, "−2": {"guest": -1.24, "nearest_neighbours": [{"element": "Cd", "count": 4, "mean_charge": 0.77, "in_the_perfect_crystal": 0.61}]}}}, "second_code": {"method": "Our DFT code repeated the stable states in r²SCAN+rVV10 as single points on VASP's structures and spins, with its own PAW files and its own energies of the elements. It then searched each for a lower electronic state, with the spin free and the atoms held. The structures, the band edges, any change in a larger supercell and any hydrogen-like estimate are taken from the first calculation, so those aren't checked.", "levels_above_valence_band": {"(0/−2)": {"VASP_eV": 1.18, "dft_eV": 1.15, "difference_as_percent_of_the_gap": -1.8}}, "formation_energy_from_the_elements_in_mid_gap": {"VASP_eV": -0.16, "dft_eV": -0.09, "difference_as_percent": 42.2}, "search_by_charge": {"0": "It found no state more than 0.05 eV lower.", "−2": "It found no state more than 0.05 eV lower."}}}, "HSE06": {"method": {"name": "HSE06 supercell at one k-point, with the atoms relaxed from where r²SCAN+rVV10 left them after a search in PBEsol, and corrected for its size, with r²SCAN+rVV10's changes of energy in a larger supercell of 128 atoms at four k-points", "program": "Our DFT code, after the semilocal runs in VASP 6.6.1, with our own scripts for the search, the relaxations and the size correction", "known_error": "As it's run here, against 9 measured levels of interstitials (all in Si or Ge), this method was 0.13 eV off on average, or 12% of the gap (28% at worst), where guessing mid-gap is 26% off. Any that it didn't find in the gap (2) count as at its edge. That missed our pass mark, since it lacked over a fifth of the levels. It gave no value for 1 more. The tests of the method as it's run here weren't blind: the calculation, and our rules for which values count, were refined after results on those cases had been seen, though nothing was fitted to them."}, "values": {"host_band_gap_eV": 1.58, "stable_charges": [0, -2], "further_charges_may_be_stable": true, "transition_levels": [{"charges": "0/-2", "above_valence_band_eV": 1.33, "below_conduction_band_eV": 0.25}]}}, "DD-RSH-CAM": {"method": {"name": "DD-RSH-CAM supercell at one k-point, with the atoms relaxed from where r²SCAN+rVV10 left them after a search in PBEsol, and corrected for its size, with r²SCAN+rVV10's changes of energy in a larger supercell of 128 atoms at four k-points", "program": "Our DFT code, after the semilocal runs in VASP 6.6.1, with our own scripts for the search, the relaxations and the size correction", "known_error": "As it's run here, against 9 measured levels of interstitials (all in Si or Ge), this method was 0.23 eV off on average, or 20% of the gap (54% at worst), and mostly too high, where guessing mid-gap is 26% off. Any that it didn't find in the gap (2) count as at its edge. That missed our pass mark, since it lacked over a fifth of the levels. It gave no value for 1 more. The tests of the method as it's run here weren't blind: the calculation, and our rules for which values count, were refined after results on those cases had been seen, though nothing was fitted to them."}, "values": {"host_band_gap_eV": 1.96, "stable_charges": [0, -2], "further_charges_may_be_stable": true, "transition_levels": [{"charges": "0/-2", "above_valence_band_eV": 1.52, "below_conduction_band_eV": 0.44}]}}}, "agreement": "The functionals r²SCAN+rVV10, HSE06 and DD-RSH-CAM agree that this defect can turn negative (an acceptor level), and that it is stable at a charge of 0 and −2. A level counts here however deep it is, and needn't dope the crystal. Further charges may be stable in each. The one level that can be compared is (0/−2): r²SCAN+rVV10, HSE06 and DD-RSH-CAM put it 75%, 84% and 78% of the way up their gaps, and differ by 9% of the gap. These results aren't independent: the hybrids start from r²SCAN+rVV10's structures and spins, or from each other's, and try no other charge, and r²SCAN+rVV10 takes HSE06's band edges.", "formation_energy_from_the_elements_in_mid_gap": {"about": "The guest comes from its element at 0 K, and any atom that it replaces returns to its own, so no compound limits their chemical potentials. The Fermi level is in the middle of HSE06's gap, and each method has its own lowest charge there. The elements have r²SCAN's structures and magnetic orders in each method, but for weak moments and moves worth under 0.05 eV, and any change that r²SCAN found in a larger supercell is added in each. Unless it's noted otherwise, the r²SCAN and rev-vdW-DF2 values are VASP's, shifted by our DFT code's difference from it on single points in r²SCAN. The HSE06 value comes from the same code and supercells as its levels, with no dispersion forces. The rev-vdW-DF2 value comes from single points in VASP on r²SCAN's structures and spins, at each charge within 0.5 eV of the lowest in r²SCAN. HSE06's and rev-vdW-DF2's formation energies haven't been checked against measurements.", "r²SCAN+rVV10": {"program": "VASP, shifted towards our DFT code", "charge": 0, "energy_eV": -0.09}, "HSE06": {"program": "our DFT code", "charge": 0, "energy_eV": 0.24, "by_charge_with_fermi_level_at_valence_band_top_eV": {"0": 0.24, "−2": 2.9}}, "rev-vdW-DF2": {"program": "VASP, shifted towards our DFT code", "charge": 0, "energy_eV": -0.18}, "agreement": {"on_the_sign": "they disagree", "spread_eV": 0.42, "spread_as_percent_of_the_mean_size": 247}}, "explaining_quantities": {"about": "These are for the first supercell, and the charges that came out stable, except those whose energy is only an estimate. Each functional relaxes from the last one's structure, and stops once it's predicted to gain under 8 meV more (16 in r²SCAN, after its first step), so distances may be a few hundredths of an Å off its own minimum, or still the last one's. One k-point can split bonds that should be equal, by as much as 6% for a soft centre in a narrow gap, and so a splitting of that size doesn't show a real distortion. A guest's move off its site may be false too. Orbitals are Kohn–Sham ones at the supercell's one k-point, which misses the band edges, and count from that functional's own valence-band top with no correction for the cell's charge, so they aren't transition levels. The nearest atoms needn't all be bonded.", "host_band_edges_on_r²SCAN+rVV10's_structure_with_the_mean_potentials_aligned": {"r²SCAN+rVV10": {"valence_band_top_eV": 0.0, "conduction_band_bottom_eV": 1.18}, "HSE06": {"valence_band_top_eV": -0.25, "conduction_band_bottom_eV": 1.32}}, "host_static_permittivity_in_r²SCAN_principal_values": [10.4, 10.4, 10.4], "r²SCAN+rVV10": {"moments_and_shares": "within VASP's atomic spheres", "by_charge": {"0": {"no_atom_moved_in_this_functional": true, "nearest_atoms_Å": {"Te": [1.94, 3.25], "Cd": [2.12, 3.41]}, "largest_move_of_a_host_atom_Å": 0.46, "the_cell's_moment_μB": 0, "highest_filled_orbital": {"eV": -0.09, "percent_on_the_guest": 4}, "lowest_empty_orbital": {"eV": 2.13, "percent_on_the_guest": 0}}, "-2": {"no_atom_moved_in_this_functional": true, "nearest_atoms_Å": {"Cd": [2.24, 2.24, 2.24, 2.25]}, "largest_move_of_a_host_atom_Å": 0.62, "the_cell's_moment_μB": 0, "highest_filled_orbital": {"eV": 0.08, "percent_on_the_guest": 34}, "lowest_empty_orbital": {"eV": 2.18, "percent_on_the_guest": 0}}}}, "HSE06": {"moments_and_shares": "Hirshfeld's and Voronoi's, in our DFT code", "by_charge": {"0": {"nearest_atoms_Å": {"Te": [1.92, 3.27], "Cd": [2.12, 3.4]}, "largest_move_of_a_host_atom_Å": 0.44, "the_cell's_moment_μB": 0, "highest_filled_orbital": {"eV": -0.13, "percent_on_the_guest": 2}, "lowest_empty_orbital": {"eV": 2.58, "percent_on_the_guest": 0}}, "-2": {"nearest_atoms_Å": {"Cd": [2.23, 2.23, 2.23, 2.25]}, "largest_move_of_a_host_atom_Å": 0.63, "the_cell's_moment_μB": 0, "highest_filled_orbital": {"eV": 0.0, "percent_on_the_guest": 3}, "lowest_empty_orbital": {"eV": 2.62, "percent_on_the_guest": 0}}}}, "DD-RSH-CAM": {"moments_and_shares": "Hirshfeld's and Voronoi's, in our DFT code", "by_charge": {"0": {"nearest_atoms_Å": {"Te": [1.88, 3.3], "Cd": [2.1, 3.4]}, "largest_move_of_a_host_atom_Å": 0.43, "the_cell's_moment_μB": 0, "highest_filled_orbital": {"eV": -0.14, "percent_on_the_guest": 1}, "lowest_empty_orbital": {"eV": 2.97, "percent_on_the_guest": 0}}, "-2": {"nearest_atoms_Å": {"Cd": [2.22, 2.22, 2.22, 2.23]}, "largest_move_of_a_host_atom_Å": 0.64, "the_cell's_moment_μB": 0, "highest_filled_orbital": {"eV": 0.0, "percent_on_the_guest": 1}, "lowest_empty_orbital": {"eV": 3.01, "percent_on_the_guest": 0}}}}}, "structure": {"host": {"relaxed_in": "r²SCAN+rVV10", "relaxed_by": "our DFT code", "cell": {"a": 6.517}, "sites": [["Cd", "4a", 0, 0, 0], ["Te", "4c", 0.25, 0.25, 0.25]], "starting_structure": "a measured one from the Crystallography Open Database"}, "defect_in_r²SCAN+rVV10": {"supercell_vectors_Å": [[9.775, 0.0, -9.775], [0.0, 9.775, -9.775], [9.775, 9.775, 0.0]], "the_16_nearest_atoms_from_the_guest_by_charge_Å": {"0": [["Te", -1.42, -0.26, 1.29], ["Cd", 0.66, 1.85, -0.79], ["Te", 2.22, 0.12, -2.37], ["Cd", 0.37, -1.69, 2.94], ["Cd", -3.06, -1.65, -0.53], ["Te", 1.98, -3.08, 1.08], ["Cd", 3.63, -1.48, -0.56], ["Te", -1.24, -3.09, -2.14], ["Te", 2.04, 3.34, 1.11], ["Cd", 0.42, -1.48, -3.77], ["Te", -1.26, 3.31, -2.17], ["Cd", -2.74, 1.91, 2.6], ["Cd", 0.38, -4.73, -0.53], ["Te", 2.01, 0.08, 4.36], ["Cd", 3.65, 1.67, 2.69], ["Te", -4.53, 0.07, -2.18]], "-2": [["Cd", -1.29, -1.29, 1.29], ["Cd", 1.27, 1.29, 1.31], ["Cd", -1.31, 1.29, -1.28], ["Cd", 1.3, -1.31, -1.3], ["Te", 3.42, -0.01, 0.02], ["Te", -0.02, -0.01, -3.43], ["Te", -0.04, 3.44, 0.03], ["Te", -0.02, -3.45, 0.02], ["Te", -3.46, -0.01, 0.03], ["Te", -0.04, -0.01, 3.46], ["Te", 3.08, 3.1, 3.15], ["Te", -3.17, 3.11, -3.1], ["Cd", 4.93, 1.65, -1.62], ["Cd", 1.63, 1.65, -4.93], ["Te", 3.12, -3.2, -3.13], ["Cd", 4.93, -1.64, 1.67]]}}}, "notes": {"on all the methods": ["Charges from 0 to −2 were calculated, in a supercell of 54 atoms whose images lie 13.8 Å apart. There, at one mean-value k-point, away from Γ, VASP relaxed 65 defect structures with PBEsol, and then, with r²SCAN+rVV10, the best at each charge that the defect held. A relaxation stops, often at its first step in the second functional, once it is predicted to gain under 4 meV more in the first or 8 meV in the second (16 after its first step), and that gain is counted. One that runs out of steps may have up to 50 meV left. The size correction (after Kumagai and Oba) uses a static permittivity of 10.4. Of the structures in PBEsol, 48 began from random places, at charges of 0 and −2, and 14 of these came to no usable end. An earlier best structure at each such charge was also relaxed further in PBEsol, towards a tolerance of 0.2 meV. Where PBEsol left other forms near the best there, the lowest few were relaxed in r²SCAN+rVV10 too. Last, four in PBEsol began from the best structure of a nearby charge. That stage found no clearly lower state that is counted. Since the first supercell's size can decide between close structures, three more of them, at a charge of 0, were relaxed in r²SCAN+rVV10 in a larger one too. No clearly lower state came of that.", "Only its likeliest places and some random ones were calculated, so a lower one may have been missed.", "A guest that takes a host atom's site, and leaves that atom between the others, can count as this defect too, but the search often misses such forms. The values aren't compared with those of the two as separate defects, which may cost less.", "Only the nearest neighbours are listed, so longer bonds may be left out.", "Every value leaves out spin–orbit coupling, which in r²SCAN+rVV10 narrows the host's gap by 0.26 eV (22%).", "The host was relaxed with its symmetry kept. On a coarser k-mesh that both codes took, VASP's gap with the supercell's PAW files differs from our DFT code's in HSE06 by −0.092 eV (−5.8%), and in DD-RSH-CAM by −0.060 eV (−3.1%). The conduction-band bottom is set by our DFT code's gap, so depths below it from VASP's cells would change by as much against VASP's own.", "DD-RSH-CAM's share of exact exchange comes from the electronic permittivity in r²SCAN, and wasn't made self-consistent. Fitted to the screening in the random-phase approximation on r²SCAN's bands, its inverse range is 1.14 Å⁻¹.", "The search can still miss a lower structure. In 91 settled defects of a random sample, twelve further random starting structures at each charge that they held lowered the least energy at some Fermi level by over 0.1 eV in 11, in r²SCAN's first supercell. The median of those falls was 0.4 eV (17% of the gap), and the largest 1.9 eV. Counting unstable charges too, 27 of 424 states fell by over 0.1 eV. This record's search had one more round than was tested there, and how often that still misses a structure wasn't measured.", "To scale any error here, 0.1 eV is 6.3% of this crystal's gap in HSE06. The tests and other runs of ours that the methods' notes cite mostly used earlier builds of the programs."], "on r²SCAN+rVV10": ["Aligned by the mean electrostatic potential, HSE06's valence-band top lies 0.25 eV below r²SCAN+rVV10's, and its conduction-band bottom 0.15 eV above r²SCAN+rVV10's, whose gap is 1.18 eV with the supercell's settings. Unless it is said below, a deep level stays put while those edges move, so its depth changes by that edge's shift.", "With r²SCAN+rVV10, VASP also relaxed the states that are stable or nearly so in a larger supercell, of 128 atoms whose images lie 18.4 Å apart, and corrected them likewise. That changed their energies by +0.20 eV at 0, +0.02 eV at −1, −0.01 eV at −1 with the hole trapped, 0.00 eV at −1 with the hole trapped in another way and −0.07 eV at −2. In that cell they and the perfect crystal were last relaxed with four k-points in place of one, which by itself changed their energies by up to 0.06 eV, except that a state with a trapped or a widely spread carrier kept one, and takes that change from a state without it. The results include those changes, while the structures and the relaxation that follows a capture are the first cell's. Any other charge takes the change of the nearest one that was repeated without a trapped carrier. Counting from the valence-band top, the first cell alone gave (0/−2) at 1.32 eV. A still larger cell might move (0/−2) and the formation energy by up to as much again, either way.", "The level (0/−2) takes more than one electron at once (negative U), and there the charge −1 lies 0.49 eV higher with its hole self-trapped (and its self-interaction taken out).", "At a charge of −2, it has 4 Cd at 2.24 Å. At a charge of 0, it has 1 Te at 1.94 Å and 1 Cd at 2.12 Å.", "From its element at 0 K, whatever else that would form, it costs 1.81 eV less.", "The following capture's numbers are only for information, and aren't settled, since one of its two states is never stable. At a charge of −1 the defect can capture an electron from the conduction-band bottom, which frees 0.89 eV. The atoms then move, by 5.2 amu^½ Å in mass-weighted distance, and give 0.35 eV to phonons, so the emission peaks at 0.54 eV. Of that relaxation, 0.08 eV is the correction for the cell's size, mostly for the ions' polarisation beyond it. The motion and its forces are only those within the cell. By the forces that set off that motion, the phonons' mean energy is 16 meV, and so the Huang–Rhys factor is 21. That makes the band 0.18 eV wide at half its height in the cold, and 0.32 eV at 300 K. The two states' parabolas cross 0.21 eV up, which is the classical barrier to capture without light. Any error in HSE06's gap passes into these energies. This capture is at the level (−1/−2), 0.69 eV above the valence-band top and 0.89 eV below the conduction-band bottom. That isn't among the levels above, since the state at a charge of −1 misses being stable by 0.49 eV where it comes nearest. In that state the hole traps itself. 50% of its orbital is on one O, with 20% in all on two Te nearby. The O's 4 bonds to Cd, of 2.24 Å, lengthen by 0.10 Å.", "No run was made at a positive charge, since the search stops where PBEsol shows no level of the defect's own for more holes, so such a state isn't ruled out.", "With the Fermi level at the valence-band top, the formation energy is 3.39 eV at a charge of −1. By these runs that charge is never stable.", "O₂ is taken as no richer than at 1000 K and 1 bar, and all else is at 0 K.", "The chemical potentials rest on energies at 0 K in r²SCAN+rVV10, by our DFT code, of the elements, the host and any competing phases, each relaxed within its symmetry and searched for lower magnetic states in small cells. Those phases were picked from lists of known and predicted crystals by earlier calculations and learned potentials' estimates, so one may have been missed. Unmeasured cells that seem to be only the host with a little of the guest weren't counted."], "on HSE06": ["Our DFT code then relaxed the perfect cell and four of the defect's structures in HSE06, on the same lattice but without dispersion forces. The perfect cell's atoms hardly moved. The valence-band top is the perfect cell's highest level, moved by HSE06's step from its k-point to the true top, and the gap of 1.6 eV is HSE06's by our DFT code.", "At each structure's end our DFT code searched for a lower electronic state, with the net spin free. The atoms were held in that search, so it can miss a state that is lower only once they have moved. For the states that count it found none more than 0.03 eV lower.", "With r²SCAN+rVV10, VASP also relaxed the states that are stable or nearly so in a larger supercell, of 128 atoms whose images lie 18.4 Å apart, and corrected them likewise. That changed their energies by +0.20 eV at 0, −0.01 eV at −1 and −0.07 eV at −2. In that cell they and the perfect crystal were last relaxed with four k-points in place of one, which by itself changed their energies by up to 0.06 eV, except that a state with a trapped or a widely spread carrier kept one, and takes that change from a state without it. HSE06 wasn't run in that cell, and its energies at those charges are given the same changes. A still larger cell might move a level by up to as much again, either way. Any other charge takes the change of the nearest one that was repeated without a trapped carrier. Where its own hole is spread and not trapped, that state takes the change of the one without it.", "As the Fermi level rises through the gap, the defect's charge goes from 0 to −2. (0/−2) lies 1.33 eV above the valence-band top and 0.25 eV below the conduction-band bottom. It takes more than one electron at once (negative U), and there the charge −1 lies 0.78 eV higher. No positive state was found to be stable in the gap.", "Counting from the valence-band top, the study from r²SCAN+rVV10's energies, in the same gap, has (0/−2) at 1.18 eV.", "At a charge of −2, it has 4 Cd at 2.24 Å. At a charge of 0, it has 1 Te at 1.92 Å and 1 Cd at 2.12 Å.", "The defect's own relaxation in HSE06 gained 0.02 eV at 0, 0.02 eV at −1 and 0.01 eV at −2.", "No run was made at a positive charge, since the search stops where PBEsol shows no level of the defect's own for more holes, so such a state isn't ruled out. That near the conduction-band bottom, and at so high a charge, (0/−2) may not lie in the gap at all, given the error of the correction for the cell's size."], "on DD-RSH-CAM": ["Our DFT code then relaxed the perfect cell and four of the defect's structures in DD-RSH-CAM, on the same lattice but without dispersion forces. The perfect cell's atoms hardly moved. The valence-band top is the perfect cell's highest level, moved by DD-RSH-CAM's step from its k-point to the true top, and the gap of 2.0 eV is DD-RSH-CAM's by our DFT code. DD-RSH-CAM's share of exact exchange falls from 100% at short range to 13% at long range, which is the inverse of the crystal's electronic permittivity, and is half way between at 0.4 Å.", "At each structure's end our DFT code searched for a lower electronic state, with the net spin free. The atoms were held in that search, so it can miss a state that is lower only once they have moved. For the states that count it found none more than 0.03 eV lower.", "With r²SCAN+rVV10, VASP also relaxed the states that are stable or nearly so in a larger supercell, of 128 atoms whose images lie 18.4 Å apart, and corrected them likewise. That changed their energies by +0.20 eV at 0, −0.01 eV at −1 and −0.07 eV at −2. In that cell they and the perfect crystal were last relaxed with four k-points in place of one, which by itself changed their energies by up to 0.06 eV, except that a state with a trapped or a widely spread carrier kept one, and takes that change from a state without it. DD-RSH-CAM wasn't run in that cell, and its energies at those charges are given the same changes. A still larger cell might move a level by up to as much again, either way. Any other charge takes the change of the nearest one that was repeated without a trapped carrier. Where its own hole is spread and not trapped, that state takes the change of the one without it.", "As the Fermi level rises through the gap, the defect's charge goes from 0 to −2. (0/−2) lies 1.52 eV above the valence-band top and 0.44 eV below the conduction-band bottom. It takes more than one electron at once (negative U), and there the charge −1 lies 0.51 eV higher. No positive state was found to be stable in the gap.", "Counting from the valence-band top, the study from r²SCAN+rVV10's energies, in HSE06's gap of 1.6 eV, has (0/−2) at 1.18 eV. That puts (0/−2) 0.39 eV below HSE06's conduction-band bottom.", "At a charge of −2, it has 4 Cd at 2.22 Å. At a charge of 0, it has 1 Te at 1.88 Å and 1 Cd at 2.10 Å.", "The defect's own relaxation in DD-RSH-CAM gained 0.05 eV at 0, 0.10 eV at −1 and 0.03 eV at −2.", "No run was made at a positive charge, since the search stops where PBEsol shows no level of the defect's own for more holes, so such a state isn't ruled out."]}, "run_times": ["HSE06 single point, with a search for lower states, in our DFT code (54 atoms): 723 s on 8 vCPUs (AMD EPYC).", "HSE06 relaxation, with a search for lower states, in our DFT code, 5 runs (54 to 55 atoms): 753 to 9,952 s each on 8 vCPUs (AMD EPYC, Intel Xeon).", "HSE06 band edges of the host in our DFT code (2 atoms): 12 s on 16 vCPUs (AMD EPYC).", "DD-RSH-CAM single point, with a search for lower states, in our DFT code (54 atoms): 1,847 s on 8 vCPUs (Intel Xeon).", "DD-RSH-CAM relaxation, with a search for lower states, in our DFT code, 5 runs (54 to 55 atoms): 514 to 14,388 s each on 8 vCPUs (AMD EPYC, Intel Xeon).", "DD-RSH-CAM band edges of the host in our DFT code (2 atoms): 17 s on 16 vCPUs (AMD EPYC).", "HSE06 single point of a reference in our DFT code (2 atoms): 10 s on 8 vCPUs (AMD EPYC).", "r²SCAN+rVV10 single point, with a search for lower states, in our DFT code, 3 runs (54 to 55 atoms): 92 to 104 s each on 8 vCPUs (AMD EPYC).", "r²SCAN+rVV10 single point of a reference in our DFT code (2 atoms): 19 s on 8 vCPUs (AMD EPYC)."]}